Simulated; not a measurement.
{"formula": "V(C4O4)F·2H2O", "space_group": "P2_1/c", "property": "band gap", "method": {"name": "HSE06, without phonons or spin–orbit coupling", "program": "dft", "known_error": "In our tests on seven magnetic oxides of Ti or V, HSE06's gap was 0.9 to 2.2 eV wider than the measured one."}, "notes": ["Whether the gap is direct is judged in the zone of the magnetic cell, which is twice as large as the crystal's primitive cell and folds its bands.", "Excitations within a partly filled d shell can absorb light far below this gap.", "The remaining notes are on the crystal's structure and ground state.", "r²SCAN+U+rVV10 can choose the wrong magnetic order, or give one to a crystal that really has none."], "values": {"band_gap_eV": 2.97, "gap_type": "indirect", "least_direct_gap_eV": 3.07, "sizes_of_the_largest_moments_within_atomic_spheres_μB": {"V": 1.51}}, "structure": {"cell": {"a": 3.851, "b": 10.962, "c": 7.758, "beta": 103.7}, "sites": [["V", "2a", 0, 0, 0], ["H", "4e", 0.1341, 0.2326, 0.9864], ["H", "4e", 0.2139, 0.7016, 0.6849], ["C", "4e", 0.3269, 0.028, 0.3845], ["C", "4e", 0.4718, 0.0842, 0.5573], ["O", "4e", 0.0338, 0.6704, 0.5822], ["O", "4e", 0.1121, 0.067, 0.248], ["O", "4e", 0.434, 0.1862, 0.6223], ["F", "2b", 0.5, 0, 0]], "relaxed_in": "r²SCAN+U+rVV10 (U = 1 eV on V)", "starting_structure": "a measured one from the Crystallography Open Database"}, "ground_state": {"method": "r²SCAN+U+rVV10", "program": "dft", "energy_above_hull_meV_per_atom": 180, "band_gap_eV": 1.59, "magnetic_order": "antiferromagnetic"}, "run_times": {"this_property": ["HSE06 single point with band energies (64 atoms, 12 k-points, bands at 6 k-points, spin-polarised): 1.7 min on 32 vCPUs (AMD EPYC)."]}}